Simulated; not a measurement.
{"formula": "Na2AgRhF8", "space_group": "Cmmm", "property": "electric field gradients and quadrupole couplings", "method": {"name": "r²SCAN", "program": "dft", "known_error": "In our tests on 74 crystals, none a known magnet or with a U, 83 quadrupole couplings lay typically 10% from the measured ones, but small ones can be far off, and in four salts with nearly degenerate d orbitals Fe's Mössbauer splittings were mostly 1.6 to 3 times too large."}, "notes": ["The gradients are for atoms at rest. Vzz is the tensor's principal value of largest size. A coupling is the size of eQVzz/h, for the isotope's tabulated quadrupole moment Q (Stone, IAEA, INDC(NDS)-0833, 2021). A site's number counts its element's sites in the structure's order.", "The gradients are those of the magnetic state, whose order, uneven filling of the orbitals or slight distortion can give a site a gradient or an asymmetry that the structure's symmetry forbids. Where it makes a site's atoms differ, the largest is given. An NQR line leaves out the hyperfine field of that order, which would split it.", "The remaining notes are on the crystal's structure and ground state.", "r²SCAN can choose the wrong magnetic order, or give one to a crystal that really has none."], "caution": "Some of these results are doubtful; see the notes after them.", "structure": {"cell": {"a": 6.82, "b": 7.12, "c": 6.929}, "sites": [["Na", "4k", 0, 0, 0.2483], ["Ag", "2b", 0.5, 0, 0], ["Rh", "2c", 0.5, 0, 0.5], ["F", "4g", 0.2058, 0, 0], ["F", "4h", 0.2221, 0, 0.5], ["F", "8n", 0, 0.3188, 0.2935]], "relaxed_in": "r²SCAN", "starting_structure": "a calculated one from the Alexandria database"}, "values": {"sites": {"Na": {"Vzz_1e21_V_per_m2": -0.46, "asymmetry": 0.84, "Vzz_axis": "along c", "isotope": "23Na", "quadrupole_coupling_size_MHz": 1.16, "highest_NQR_line_MHz": 0.642}, "Ag": {"Vzz_1e21_V_per_m2": 7.06, "asymmetry": 0.48}, "Rh": {"Vzz_1e21_V_per_m2": -20.8, "asymmetry": 0.24}, "F1": {"Vzz_1e21_V_per_m2": 13.4, "asymmetry": 0.07}, "F2": {"Vzz_1e21_V_per_m2": 15.9, "asymmetry": 0.41}, "F3": {"Vzz_1e21_V_per_m2": 16.2, "asymmetry": 0.23}}}, "ground_state": {"method": "r²SCAN", "program": "dft", "energy_above_hull_meV_per_atom": 19, "magnetic_order": "antiferromagnetic"}, "notes_on_the_results": {"notes": ["Where the asymmetry is near 1, Vzz's sign and axis say little.", "The remaining notes are on the crystal's structure and ground state.", "Without a U, the gap in r²SCAN of a compound with moments on an open d shell can be several times too narrow.", "The ground state leaves out spin–orbit coupling, which is strong on Rh, and can change or remove the moments, and with them the order and any gap."]}, "run_times": {"this_property": ["r²SCAN single point with electric field gradients (24 atoms, 256 k-points, spin-polarised): 81 s on 16 vCPUs (Intel Xeon)."]}}